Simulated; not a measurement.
{"formula": "C4H6FKN2O6S", "space_group": "P-1", "property": "Seebeck coefficient against doping and temperature", "of": {"carriers": "electrons"}, "method": {"name": "Boltzmann equation at a constant relaxation time, on HSE06's bands with spin–orbit coupling, as our own script fitted them to its levels and r²SCAN's", "program": "The DFT code and BoltzTraP2 26.3.1", "known_error": "In our only tests with gaps over 1 eV in r²SCAN, on three oxides and TiCoSb, whose gaps reach 2.2 eV, it fell short of all 14 measured coefficients, typically by a third. Our checks add no k-points between the lines that a note describes, so a value can occasionally be off by several times what they show, above all where many bands cross near an edge, as in a supercell."}, "notes": ["Each mass is that of one parabolic band with as many electrons and the same conductivity or Seebeck coefficient.", "The values without an axis are for grains of all orientations side by side. In so low a symmetry the axes are the conductivity's principal ones, which are found anew at each doping and temperature.", "While one sign of carrier conducts, the coefficient depends on how the relaxation time changes with energy, and not on its length. The second set of values has scattering in proportion to the density of states, which in doped crystals missed measurements by more, nearly always falling short, and sometimes had the wrong sign.", "The highest power factor is sought among the dopings of 10¹⁷ to 10²¹ per cm³ that give the coefficient the carriers' own sign, and leave the Fermi level within 0.5 eV of the gap.", "Doping only moves the Fermi level in the static crystal's bands, which is crude at 10²¹ per cm³. Phonon drag and polarons are left out, and whether the crystal can be so doped or so heated isn't calculated.", "The remaining notes are on the crystal's structure and ground state.", "The gap in r²SCAN+rVV10 is typically 20 to 30% too narrow, by our tests."], "caution": "Some of these results are doubtful; see the notes after them.", "values": {"net_doping_per_cm3": [1e+18, 1e+19, 1e+20, 1e+21], "seebeck_coefficient_microvolt_per_K": {"300 K": [-737, -538, -339, -133], "600 K": [-765, -566, -367, -162], "900 K": [-775, -577, -378, -172]}, "seebeck_coefficient_with_scattering_by_density_of_states_microvolt_per_K": {"300 K": [-733, -534, -335, -133], "600 K": [-764, -565, -366, -162], "900 K": [-775, -576, -377, -172]}, "seebeck_coefficient_by_axis_microvolt_per_K": {"best conducting": {"300 K": [-739, -540, -341, -135], "600 K": [-766, -567, -368, -163], "900 K": [-776, -578, -379, -173]}, "second": {"300 K": [-729, -530, -331, -124], "600 K": [-756, -558, -358, -152], "900 K": [-767, -569, -369, -163]}, "third": {"300 K": [-754, -556, -357, -156], "600 K": [-790, -591, -392, -190], "900 K": [-796, -597, -398, -193]}}, "conductivity_over_relaxation_time_1e18_per_ohm_m_s": {"300 K": [0.002, 0.02, 0.2, 1.7], "600 K": [0.0012, 0.012, 0.12, 1.0], "900 K": [0.0008, 0.008, 0.079, 0.7]}, "conductivity_over_relaxation_time_by_axis_1e18_per_ohm_m_s": {"best conducting": {"300 K": [0.004, 0.04, 0.4, 3.4], "600 K": [0.0023, 0.023, 0.23, 2.0], "900 K": [0.0016, 0.016, 0.16, 1.4]}, "second": {"300 K": [0.0017, 0.017, 0.17, 1.4], "600 K": [0.00094, 0.0094, 0.092, 0.79], "900 K": [0.00062, 0.0062, 0.061, 0.53]}, "third": {"300 K": [0.00032, 0.0032, 0.032, 0.29], "600 K": [0.00022, 0.0022, 0.022, 0.2], "900 K": [0.00017, 0.0017, 0.017, 0.16]}}, "fermi_level_above_the_conduction_band_bottom_eV": {"300 K": [-0.18, -0.12, -0.06, 0.0], "600 K": [-0.4, -0.29, -0.17, -0.04], "900 K": [-0.63, -0.46, -0.27, -0.09]}, "conductivity_mass_in_electron_masses": {"300 K": [14, 14, 14, 16], "600 K": [24, 24, 24, 28], "900 K": [35, 35, 36, 40]}, "seebeck_mass_in_electron_masses": {"300 K": [6.6, 6.6, 6.5, 5.2], "600 K": [4.1, 4.1, 4.0, 3.4], "900 K": [3.0, 3.0, 2.9, 2.5]}, "highest_power_factor_over_relaxation_time_1e10_W_per_m_K2_s": {"300 K": 3.6, "600 K": 2.8, "900 K": 2.1}, "doping_at_that_power_factor_per_cm3": {"300 K": 5e+20, "600 K": 7e+20, "900 K": 7e+20}, "seebeck_coefficient_at_that_power_factor_microvolt_per_K": {"300 K": -200, "600 K": -201, "900 K": -204}, "gap_of_these_bands_eV": 5.7}, "structure": {"cell": {"a": 6.538, "b": 8.307, "c": 8.831, "alpha": 70.78, "beta": 74.01, "gamma": 71.89}, "sites": [["K", "2i", 0.1731, 0.152, 0.4166], ["C", "2i", 0.3077, 0.2964, 0.903], ["C", "2i", 0.3754, 0.7169, 0.3336], ["C", "2i", 0.4779, 0.5452, 0.7688], ["C", "2i", 0.4817, 0.8176, 0.1688], ["O", "2i", 0.0485, 0.4835, 0.1934], ["O", "2i", 0.034, 0.7963, 0.116], ["O", "2i", 0.0709, 0.9323, 0.7344], ["O", "2i", 0.1856, 0.3344, 0.6261], ["O", "2i", 0.272, 0.7861, 0.4427], ["O", "2i", 0.4846, 0.6966, 0.7514], ["N", "2i", 0.3552, 0.4552, 0.8985], ["N", "2i", 0.3968, 0.5447, 0.3469], ["H", "2i", 0.0427, 0.0096, 0.8038], ["H", "2i", 0.2082, 0.848, 0.7556], ["H", "2i", 0.2452, 0.231, 1.029], ["H", "2i", 0.2571, 0.5182, 0.9835], ["H", "2i", 0.313, 0.4743, 0.4512], ["H", "2i", 0.365, 0.8585, 0.0871], ["S", "2i", 0.0824, 0.3416, 0.7947], ["F", "2i", 0.4832, 0.0337, 0.8145]], "relaxed_in": "r²SCAN+rVV10", "starting_structure": "a measured one from the Crystallography Open Database"}, "ground_state": {"method": "r²SCAN+rVV10", "program": "dft", "energy_above_hull_meV_per_atom": 135, "magnetic_order": "none"}, "notes_on_the_results": {"notes": ["The electrons are so heavy that they may hop rather than move in bands, which the calculation assumes.", "The bands are r²SCAN's, corrected by a fit to HSE06's own levels at 37 k-points. Near the edges the fit misses a point that is left out of it by about 2 meV, on average.", "The bands have a gap of 5.70 eV, against a gap of 4.59 eV in r²SCAN with spin–orbit coupling.", "Within 0.3 eV of their bottom, the conduction bands have minima at the zone-boundary point k = (0, 0, 0.5) (one valley) and at the zone-boundary point k = (0, 0.5, 0.5) (one valley, 0.10 eV higher). Here k is in the reciprocal axes of the conventional cell. Valleys with a barrier of under 15 meV between them count as one. Where two bands cross, the interpolation can make the crossing look like a valley.", "The sums count the calculated bands' states within 1.2 eV of the band edges, with BoltzTraP2's limit on the Fermi function's argument (fd._FD_XMAX) set to 60. For the second set, our script finds the mean squared velocity at each energy in bins of 0.005 meV, on up to eight randomly shifted k-meshes.", "BoltzTraP2 interpolated the bands from 402 k-points that symmetry leaves distinct, and misses further points near the edges by about 1 meV. The crystal's lattice planes lie up to 8.2 Å apart, so each k-point near a band edge was put on a line of 16 across the zone, at right angles to those planes. As a check, the sums were repeated with lines of half as many, and with a Fourier series that is smoother from one line to the next, each time with other random shifts. That changes the given tables of Seebeck coefficients and conductivities by 1% or less, with a coefficient's size taken as at least 86 μV/K and at most 500.", "The remaining notes are on the crystal's structure and ground state.", "Its volume ends 5% smaller than in the measured structure from which it began. The calculation leaves out thermal and zero-point expansion."]}, "run_times": {"this_property": ["r²SCAN single point, 2 runs (42 atoms): 8 s (24 k-points) and 18 s (100 k-points) on 16 vCPUs (AMD EPYC).", "r²SCAN single point with band energies, 3 runs (42 atoms, 24 k-points): from 9 s (bands at 15 k-points) to 26 s (bands at 131 k-points) on 16 vCPUs (AMD EPYC), summing to 55 s.", "r²SCAN+SOC single point with band energies, 4 runs (42 atoms, 24 k-points): from 22 s (bands at 4 k-points) to 67 s (bands at 51 k-points) on 16 vCPUs (Intel Xeon), summing to 2.9 min.", "Gaussian-process model of a hybrid's correction to the bands, 3 runs: 1 s each on 4 vCPUs (AMD EPYC), summing to 3 s.", "HSE06+SOC single point with band energies, 4 runs (42 atoms, 12 k-points, light settings): from 71 s (bands at 6 k-points) to 3.1 min (bands at 9 k-points) on 32 vCPUs, summing to 8.3 min.", "r²SCAN+SOC single point with band energies, 5 runs (42 atoms, 24 k-points): from 2.1 min (bands at 71 k-points) to 7.3 min (bands at 72 k-points) on 16 vCPUs (Intel Xeon), summing to 24 min.", "BoltzTraP2, band interpolation and Boltzmann transport, 3 runs (42 atoms, 12 bands): from 18 s (202 irreducible k-points) to 26 s (402 irreducible k-points) on 4 vCPUs (AMD EPYC), summing to 69 s.", "BoltzTraP2, band interpolation and search for valleys (42 atoms, 12 bands, 51 irreducible k-points): 3 s on 4 vCPUs (AMD EPYC).", "Together these used 12 vCPU-hours."]}}